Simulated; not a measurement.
{"formula": "Ba2Ru2Si2C", "space_group": "C2/m", "property": "Bader charges", "method": {"name": "r²SCAN, with Bader's analysis of the density", "program": "our DFT code", "known_error": "In our tests on over 100 crystals, our DFT code's and VASP's mean charges of an element differed by 0.01 e in the median, and by about 0.3 e at most, in perchlorates, where our DFT code's match a calculation with all the electrons."}, "notes": ["A Bader charge is not an oxidation state: in a salt it's usually smaller, and in an alloy it also counts how the atoms share the space.", "Our own script averages the atoms' charges, and gives any maximum of the density on a bond between two like atoms of a non-metal or metalloid to those atoms.", "Electrons between the atoms, as in an electride, count as an atom's unless the density has a maximum there."], "structure": {"cell": {"a": 11.604, "b": 4.19, "c": 7.835, "beta": 124.46}, "sites": [["Ba", "4i", 0.4396, 0, 0.6796], ["Ru", "4i", 0.1821, 0, 0.0661], ["Si", "4i", 0.2093, 0, 0.7866], ["C", "2a", 0, 0, 0]], "relaxed_in": "r²SCAN", "starting_structure": "a calculated one from the Alexandria database"}, "values": {"mean_charges_e": {"Ba": 1.26, "Ru": -0.67, "Si": -0.14, "C": -0.92}, "mean_basin_volumes_Å3": {"Ba": 27.0, "Ru": 21.7, "Si": 22.8, "C": 14.0}}, "ground_state": {"method": "r²SCAN", "program": "our DFT code", "energy_above_hull_meV_per_atom": 58, "magnetic_order": "none"}, "run_times": {"this_property": ["Our DFT code, r²SCAN single point with Bader charges (7 atoms, 640 k-points): 11 s on 16 vCPUs (Intel Xeon)."]}}